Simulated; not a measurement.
{"formula": "La2NiAuC", "space_group": "P4/mmm", "property": "optical response and colour of a metal", "method": {"name": "r²SCAN", "program": "dft", "known_error": "In our tests on 21 metals, its reflectance near 633 nm missed the measured one by 4 percentage points in the median, but by 19 to 28 in copper, TiN and AuAl₂, and in an earlier test by 38 in VN."}, "notes": ["The spectrum is that of independent particles, without local fields or spin–orbit coupling. The free electrons' damping isn't calculated, but taken as 0.1 eV. The transitions between bands are smeared by 0.1 eV, and their lifetimes, which would smooth peaks and dips, are left out.", "A reflectance is a flat surface's at normal incidence, and the colour is that of its mirror reflection in daylight. They and ε are means over polarisations. The film is free-standing and has that mean ε, and the sunlight is AM1.5G. The sphere is far smaller than the wavelength, and a value for a range is a mean over photon energy. The dip is the lowest clear local minimum from 390 to 750 nm, and its place is only rough.", "r²SCAN puts the filled d bands of Au too high, so any transitions from them begin too low, in a true metal by some tenths of an eV. r²SCAN misplaces the f levels of La, so the transitions from or to them are unreliable.", "The lowest plasmon is taken as the first energy at which ε₁ rises through zero with an ε₂ under 2, or under 5 if that zero is sharp. The strongest peak of energy loss can lie far higher. Over 8 eV ε₁ often grazes zero, so the plasmon can be many eV wide, and another zero could have counted. Its energy hasn't been tested against measurement."], "values": {"unscreened_plasma_energy_of_free_electrons_eV": 4.39, "least_unscreened_plasma_energy_over_polarisations_eV": 3.94, "polarisation_of_plasmon_and_onset": "along c", "lowest_plasmon_eV": 10.35, "interband_onset_eV": null, "reflectance_percent": {"450 nm": 47, "550 nm": 54, "633 nm": 52, "650 nm": 51}, "permittivity_at_633_nm": {"ε1": -2.2, "ε2": 15}, "dip_in_reflectance": {"wavelength_nm": 690, "reflectance_percent": 49}, "interband_ε2": {"0.5 eV": 40, "0.75 eV": 29, "1 eV": 23, "1.25 eV": 21, "1.5 eV": 18, "2 eV": 15, "3 eV": 5.9, "5 eV": 5.9}, "plasmonic_quality_−ε1/ε2_at_633_nm": 0.14, "colour_CIELAB": {"L*": 79, "a*": -5, "b*": 7, "C*": 8}, "sunlight_absorbed_by_an_opaque_piece_percent": 44, "daylight_through_a_10_nm_film_percent": 34, "width_of_hyperbolic_range_eV": 0.0, "absorption_of_a_small_sphere_in_water_um2_per_um3": {"400 to 700 nm": 27, "700 to 1350 nm": 8.1}, "mean_interband_ε2_from_800_to_2500_nm": 25}, "structure": {"cell": {"a": 5.382, "c": 3.652}, "sites": [["La", "2e", 0, 0.5, 0.5], ["Ni", "1a", 0, 0, 0], ["Au", "1c", 0.5, 0.5, 0], ["C", "1b", 0, 0, 0.5]], "relaxed_in": "r²SCAN", "starting_structure": "a calculated one from the Alexandria database"}, "ground_state": {"method": "r²SCAN", "program": "dft", "energy_above_hull_meV_per_atom": 38, "magnetic_order": "none"}, "notes_on_the_results": {"notes": ["The free electrons' plasma energy is 4.39 eV (3.9 across c and 5.2 along c). The plasmon is given for light polarised along c, where the crystal conducts best. That polarisation's ε₁ first rises through zero at 3.40 eV, but with an ε₂ of 4.1 that is too damped to count as a plasmon. With such a loss a zero counts only if its width is under a fifth of its energy, and this one's width is 0.86 eV. The lowest zero that is sharp, or has little loss, is the plasmon at 10.35 eV.", "Up to 8 eV, the mean ε₂ of the transitions between bands has a local peak of 9.0 at 4.3 eV. For light polarised along c, the ε₂ of the transitions between bands is already over 1 at 0.3 eV, the lowest energy that is looked at, so no onset is given. A clear window, in which it stays under 1 just above the plasmon, is looked for only where the plasmon lies under 5 eV.", "At 633 nm, by axis, ε is 3.0 + 14i across c and −13 + 18i along c. Depending on the polarisation, it reflects 44% across c and 68% along c, a contrast of 24 points.", "Between 0.5 and 5 eV, a small sphere of it in water absorbs with its most prominent peak at 3.10 eV, where its cross-section for each volume is 46 μm² per μm³ and ε is −2.1 + 5.0i for the polarisation that absorbs most. By 5 eV that cross-section has risen further, to 67. The sphere's plasmon needs ε₁ near −3.5 and a small ε₂.", "From 4.34 eV to 5.05 eV, ε₁ is negative for one polarisation and positive for another, and that is the widest of several such stretches. But to count as hyperbolic it has to be larger in size than ε₂ in both, and no such range is 0.05 eV wide. Within that stretch it comes nearest at 4.47 eV, where ε is 1.0 + 8.7i across c and −1.0 + 8.1i along c."]}, "run_times": {"this_property": ["r²SCAN single point with independent-particle optics (5 atoms, 512 k-points, 93 bands, k·p interpolation between the k-points): 46 s on 4 vCPUs (Intel Xeon)."]}}